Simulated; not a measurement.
{"molecule": "OsMe", "what": "How methylosmium ionises, takes up an electron and breaks into ions, in the gas", "formula": "CH3Os", "ligands": {"Me": "methyl"}, "about": "Each species is calculated as one molecule in vacuum, in its lowest form found. Molecules are chosen to fill series, and some have never been made.", "series": ["The ions of MMe, in the gas", "The ions of OsX, in the gas", "The ions of OsMeₙ, in the gas", "Ions by the loss of Me from MMe, in the gas", "Ions by the loss of X from OsX, in the gas", "Ions by the loss of Me from OsMeₙ, in the gas"], "method": {"program": "PySCF 2.15.1, with density fitting. Our own code converges most of its orbitals, by direct minimisation, moves the atoms, and does some of its sums in a faster order.", "structures": "Relaxed in ωB97X-D3(BJ) and def2-TZVP (def2-SVP on C and H past 12 atoms), with core potentials beyond Kr, and with diffuse s and p functions for an anion. Differences of its forces gave the harmonic vibrations. Hirshfeld's charges and spins rest on spherical, spin-restricted Hartree–Fock atoms in their ground configurations, with fractional fillings.", "search": "A neutral's shapes, conformers and spins were searched with the learned potential OrbMol-v2, and then with DFT. Each ion was relaxed in its likely spins, first in def2-SVP, from the neutral's structure, from forms that the potential proposed and, with up to 8 atoms, from stretched and bent ones. It's the lowest form that any start reached, even if its bonds changed. Other isomers weren't searched for, and may lie lower.", "energies": "Differences of single points on those structures, with all electrons and scalar relativity (X2C), in x2c-TZVPPall with diffuse s, p and d functions (on H, x2c-TZVPall with a diffuse s). Each electronic state is the lowest found in ωB97X-D3(BJ), and the other methods start from it. Open shells are unrestricted, and so is a singlet where that was found to lower it. The main method is ωB97M-V, whose VV10 term is added after convergence, and B2GP-PLYP is a double hybrid. Each species has the spin that is lowest in ωB97M-V, unless all three other functionals put another lower. PBE0, and r²SCAN more so, tend to spread a hole or an extra electron too widely, which makes such ions too stable. An anion counts only if it holds its electron, in ωB97M-V and at its own structure, since the energy of one that doesn't depends on the basis.", "CCSD(T)": "On BHandHLYP's determinant of the same state, in x2c-QZVPPall with diffuse s to f functions (on H, x2c-TZVPPall with diffuse s and p). The empty orbitals are cut to the natural ones with fillings over about 10⁻⁴, and MP2 adds the rest. The valence is correlated, with the outer core of groups 1 to 12 and the filled d shell of groups 13 and 14. It isn't extrapolated to a complete basis.", "shared_terms": "Every method's value includes the same spin–orbit shift, from two-component X2C with Boettger's screening, in a split-valence basis, with 30% exact and 70% non-collinear Slater exchange, whose spin part is scaled where a transition metal's spin would otherwise change. In tests that scaling itself lowered a state by up to 0.14 eV (2% of an ionisation energy), and which states had it isn't recorded. The shift can also miss much of a degenerate level's lowering, which matters most in small radicals of heavy metals. Adiabatic values and thresholds are for 0 K, with the same unscaled zero-point energies. Vertical ones have none. An affinity is positive where the anion lies below the neutral.", "neutrals_whose_search_was_refined_in_PBE0-D3(BJ)_in_dft": ["CH3"]}, "checks_against_measurements": ["On 24 measured vertical ionisation energies of transition metals' compounds (d⁰ and d¹⁰ halides and oxides, metallocenes and two carbonyls), ωB97M-V is off by a mean of 0.22 eV (2.3%), which passes the limit of 5% that was set beforehand, as do its trends. It had no case like this one, so this counts as unchecked.", "On 23 measured adiabatic ionisation energies of transition metals' compounds (small oxides, carbonyls, Cp compounds and three monofluorides), ωB97M-V is off by a mean of 0.22 eV (2.9%), which passes the limit of 5% that was set beforehand, as do its trends. It had no case like this one, so this counts as unchecked.", "On 36 measured adiabatic electron affinities of transition metals' compounds (mostly oxides and carbonyls, with only two halides), ωB97M-V is off by a mean of 0.20 eV (9.8%), which passes the limit of 12% that was set beforehand, as do its trends. It had no case like this one, so this counts as unchecked.", "On 14 measured vertical detachment energies (two thirds of them of metal halides' closed-shell anions), ωB97M-V is off by a mean of 0.13 eV (2.7%), but that is too few to judge. It gave no value for 1 more. Its mean signed error is -2.0%, and its largest is 0.22 eV. Its differences between related molecules are 17% off, and 5 of the 5 that are clearly not zero have the right sign. The other methods' mean errors are PBE0-D3(BJ) 11.1% on 14, r²SCAN-D4 15.0% on 14, B2GP-PLYP-D3(BJ) 5.4% on 14, CCSD(T) 1.2% on 14.", "On 16 measured thresholds of dissociative ionisation (of halomethanes, three hydrides and three carbonyls), ωB97M-V is off by a mean of 0.25 eV (2.1%), which passes the limit of 3% that was set beforehand, as do its trends. It had no case like this one, so this counts as unchecked.", "Vertical affinities and the other thresholds have no check of their own."], "check_of_the_search": "120 of these molecules, of up to 25 atoms, were drawn at random and calculated again from other starts, with twice the search. Of 63 main-group ones, 59 kept their ionisation energies and adiabatic affinity within 0.05 eV (about 0.5% of an ionisation energy), and in 1 a value changed by over 0.2 eV or only one search found the ion. Of 57 with a transition metal, 54 kept their ionisation energies and adiabatic affinity within 0.05 eV (about 0.5% of an ionisation energy), and in none a value changed by over 0.2 eV or only one search found the ion.", "check_in_a_second_code": "Psi4 1.11 repeated ωB97M-V's single points for 56 small molecules drawn at random, from its own first guess and with no search for the electronic state. Of 99 adiabatic ionisation energies and affinities, 88 agree within 0.02 eV (about 0.2% of an ionisation energy, or 1% of an affinity), and 9 differ by over 0.1 eV. In 8 of those Psi4's total energies are the higher, as they would be if it stopped in a higher state. The median difference is 0.3 meV. ", "doubts": ["Some of these results are doubtful; see the notes after them."], "ionisation": {"vertical_ionisation_energy": {"eV": {"ωB97M-V": 7.81, "PBE0-D3(BJ)": 7.64, "r²SCAN-D4": 7.76, "B2GP-PLYP-D3(BJ)": 7.79, "CCSD(T)": 7.78}, "agreement": "They agree on its sign, and span 0.17 eV (2% of ωB97M-V's).", "of_which_eV": {"spin–orbit": 0.05}}, "adiabatic_ionisation_energy": {"eV": {"ωB97M-V": 7.84, "PBE0-D3(BJ)": 7.68, "r²SCAN-D4": 7.79, "B2GP-PLYP-D3(BJ)": 7.83, "CCSD(T)": 7.82}, "agreement": "They agree on its sign, and span 0.16 eV (2% of ωB97M-V's).", "of_which_eV": {"zero-point": 0.04, "spin–orbit": 0.05}}, "the_ion's_relaxation_from_the_neutral's_structure_in_ωB97M-V_eV": 0.0, "the_orbital_that_is_emptied_in_ωB97M-V": {"percent_on": {"Os 6s": 63, "Os 5d": 33}, "rms_radius_Å": 1.6, "without_that_electron_it_is_a": "quintet"}}, "attachment": {"vertical_electron_affinity": {"eV": {"ωB97M-V": 0.93, "PBE0-D3(BJ)": 1.03, "r²SCAN-D4": 1.08, "B2GP-PLYP-D3(BJ)": 0.95, "CCSD(T)": 1.1}, "agreement": "They agree on its sign, and span 0.17 eV (18% of ωB97M-V's).", "of_which_eV": {"spin–orbit": 0.22}}, "adiabatic_electron_affinity": {"eV": {"ωB97M-V": 0.94, "PBE0-D3(BJ)": 1.03, "r²SCAN-D4": 1.08, "B2GP-PLYP-D3(BJ)": 0.95, "CCSD(T)": 1.11}, "agreement": "They agree on its sign, and span 0.17 eV (18% of ωB97M-V's).", "of_which_eV": {"zero-point": -0.01, "spin–orbit": 0.22}}, "anion's_vertical_detachment_energy": {"eV": {"ωB97M-V": 0.97, "PBE0-D3(BJ)": 1.07, "r²SCAN-D4": 1.12, "B2GP-PLYP-D3(BJ)": 1.0, "CCSD(T)": 1.15}, "agreement": "They agree on its sign, and span 0.18 eV (19% of ωB97M-V's).", "of_which_eV": {"spin–orbit": 0.22}}, "the_ion's_relaxation_from_the_neutral's_structure_in_ωB97M-V_eV": -0.02, "the_extra_electron's_orbital_in_the_relaxed_anion_in_ωB97M-V": {"percent_on": {"Os 5d": 95}, "rms_radius_Å": 1.3, "without_that_electron_it_is_a": "quartet"}}, "breaking": {"a_threshold_is": "The least energy that an electron has to bring, for two parts at rest in their lowest forms. An ion can appear later than that, since no barrier or rate of breaking is calculated, and attachment happens only at the molecule's resonances, which aren't calculated either. A negative threshold means that the step gives out energy. To break a bond into neutrals or an ion pair, an electron usually has to excite the molecule first, which can take several eV more than the energy given. Only the breaks that are listed were calculated, and another, such as one within a ligand or the loss of H2 or HX, may need less.", "breaks": [{"parts": [{"species": "Os", "name": "osmium atom", "spins": {"Os": "quintet", "Os⁺": "sextet", "Os⁻": "quartet"}, "in_ωB97M-V_eV": {"adiabatic ionisation energy": 8.54, "adiabatic electron affinity": 0.75}}, {"species": "CH3", "name": "methyl radical", "spins": {"CH3": "doublet", "CH3⁺": "singlet", "CH3⁻": "singlet"}, "in_ωB97M-V_eV": {"adiabatic ionisation energy": 9.74, "adiabatic electron affinity": 0.05}}], "thresholds": [{"bond dissociation energy at 0 K": "OsMe → Os + CH3", "eV": {"ωB97M-V": 2.42, "PBE0-D3(BJ)": 2.62, "r²SCAN-D4": 2.7, "B2GP-PLYP-D3(BJ)": 2.49, "CCSD(T)": 2.36}, "agreement": "They agree on its sign, and span 0.34 eV (14% of ωB97M-V's).", "of_which_eV": {"zero-point": -0.09, "spin–orbit": 0.02}}, {"dissociative ionisation": "e⁻ + OsMe → Os⁺ + CH3 + 2 e⁻", "eV": {"ωB97M-V": 10.96, "PBE0-D3(BJ)": 10.8, "r²SCAN-D4": 10.93, "B2GP-PLYP-D3(BJ)": 10.88, "CCSD(T)": 10.7}, "agreement": "They agree on its sign, and span 0.26 eV (2% of ωB97M-V's).", "of_which_eV": {"zero-point": -0.09, "spin–orbit": 0.05}, "dissociation_energy_of_OsMe⁺_into_these_in_ωB97M-V_eV": 3.12}, {"dissociative ionisation": "e⁻ + OsMe → Os + CH3⁺ + 2 e⁻", "eV": {"ωB97M-V": 12.16, "PBE0-D3(BJ)": 12.61, "r²SCAN-D4": 12.85, "B2GP-PLYP-D3(BJ)": 12.26, "CCSD(T)": 12.17}, "agreement": "They agree on its sign, and span 0.69 eV (6% of ωB97M-V's).", "of_which_eV": {"zero-point": -0.05, "spin–orbit": 0.02}, "dissociation_energy_of_OsMe⁺_into_these_in_ωB97M-V_eV": 4.32}, {"dissociative attachment": "e⁻ + OsMe → Os⁻ + CH3", "eV": {"ωB97M-V": 1.68, "PBE0-D3(BJ)": 1.59, "r²SCAN-D4": 1.53, "B2GP-PLYP-D3(BJ)": 1.59, "CCSD(T)": 1.45}, "agreement": "They agree on its sign, and span 0.23 eV (14% of ωB97M-V's).", "of_which_eV": {"zero-point": -0.09, "spin–orbit": -0.03}, "dissociation_energy_of_OsMe⁻_into_these_in_ωB97M-V_eV": 2.62}, {"dissociative attachment": "e⁻ + OsMe → Os + CH3⁻", "eV": {"ωB97M-V": 2.37, "PBE0-D3(BJ)": 2.69, "r²SCAN-D4": 2.83, "B2GP-PLYP-D3(BJ)": 2.53, "CCSD(T)": 2.31}, "agreement": "They agree on its sign, and span 0.52 eV (22% of ωB97M-V's).", "of_which_eV": {"zero-point": -0.12, "spin–orbit": 0.02}, "dissociation_energy_of_OsMe⁻_into_these_in_ωB97M-V_eV": 3.31}, {"ion pair": "e⁻ + OsMe → Os⁺ + CH3⁻ + e⁻", "eV": {"ωB97M-V": 10.91, "PBE0-D3(BJ)": 10.87, "r²SCAN-D4": 11.06, "B2GP-PLYP-D3(BJ)": 10.93, "CCSD(T)": 10.65}, "agreement": "They agree on its sign, and span 0.41 eV (4% of ωB97M-V's).", "of_which_eV": {"zero-point": -0.12, "spin–orbit": 0.05}}]}], "notes": ["In ωB97M-V the lowest dissociative ionisation here is e⁻ + OsMe → Os⁺ + CH3 + 2 e⁻, at 10.96 eV. It's the lowest in the other methods too.", "In ωB97M-V the lowest dissociative attachment here is e⁻ + OsMe → Os⁻ + CH3, at 1.68 eV. It's the lowest in the other methods too."]}, "structures": [{"species": "OsMe", "spin": "quartet", "⟨S²⟩_in_ωB97M-V": 3.77, "spins_relaxed": ["doublet", "quartet", "sextet"], "starts_relaxed": {"by the learned potential": 42, "by DFT": 15}, "in_ωB97X-D3(BJ)": {"parts": [{"part": "Os", "count": 1, "Hirshfeld_charge_e": 0.07, "Hirshfeld_spin": 2.92}, {"part": "Me", "count": 1, "distances_Å": {"Os–C": 2.006}, "Hirshfeld_charge_e": -0.07, "Hirshfeld_spin": 0.08}], "zero_point_energy_eV": 0.901, "harmonic_wavenumbers_cm⁻¹": "439 567 624 1170 1368 1402 2826 3026 3120", "atoms_Å": "Os 0.000 0.000 0.000; C 0.801 -0.529 1.762; H 0.879 -1.621 1.810; H 1.794 -0.076 1.835; H 0.160 -0.167 2.573"}}, {"species": "OsMe⁺", "spin": "quintet", "⟨S²⟩_in_ωB97M-V": 6.01, "spins_relaxed": ["singlet", "triplet", "quintet", "septet"], "starts_relaxed": {"by the learned potential": 34, "by DFT": 9}, "in_ωB97X-D3(BJ)": {"parts": [{"part": "Os", "count": 1, "Hirshfeld_charge_e": 0.84, "Hirshfeld_spin": 3.83}, {"part": "Me", "count": 1, "distances_Å": {"Os–C": 2.002}, "Hirshfeld_charge_e": 0.16, "Hirshfeld_spin": 0.17}], "zero_point_energy_eV": 0.944, "harmonic_wavenumbers_cm⁻¹": "579 673 677 1252 1379 1386 3022 3125 3130", "atoms_Å": "Os 0.000 0.000 0.000; C 0.793 -0.518 1.763; H 0.869 -1.612 1.795; H 1.785 -0.057 1.835; H 0.128 -0.150 2.552"}}, {"species": "OsMe⁻", "spin": "triplet", "⟨S²⟩_in_ωB97M-V": 2.07, "spins_relaxed": ["singlet", "triplet", "quintet"], "electronic_energies_of_other_low_spins_over_this_one_eV": {"quintet": {"ωB97M-V": 0.11, "PBE0-D3(BJ)": 0.17, "r²SCAN-D4": 0.22, "B2GP-PLYP-D3(BJ)": 0.15}, "singlet": {"ωB97M-V": 0.44, "PBE0-D3(BJ)": 0.45, "r²SCAN-D4": 0.42, "B2GP-PLYP-D3(BJ)": 0.36, "note": "This is a mixture of spins (⟨S²⟩ is 1.00 in ωB97M-V), so the pure singlet's gap may differ much. It's probably about twice as large."}}, "starts_relaxed": {"by the learned potential": 30, "by DFT": 9}, "in_ωB97X-D3(BJ)": {"parts": [{"part": "Os", "count": 1, "Hirshfeld_charge_e": -0.64, "Hirshfeld_spin": 1.99}, {"part": "Me", "count": 1, "distances_Å": {"Os–C": 2.018}, "Hirshfeld_charge_e": -0.36, "Hirshfeld_spin": 0.01}], "zero_point_energy_eV": 0.91, "harmonic_wavenumbers_cm⁻¹": "558 609 611 1205 1435 1435 2906 2961 2961", "atoms_Å": "Os 0.000 0.000 0.000; C -1.217 -0.677 1.460; H -1.820 0.144 1.894; H -1.919 -1.441 1.076; H -0.639 -1.137 2.284"}}], "notes_on_the_results": {"doubts": ["The quintet of OsMe⁻ lies too close to its triplet to be sure of its spin.", "In the reference determinant of B2GP-PLYP-D3(BJ), OsMe⁻ is a mixture of spins (⟨S²⟩ is 2.32, against 2.00 for a pure triplet), which makes B2GP-PLYP-D3(BJ) less sure.", "In the reference determinant of B2GP-PLYP-D3(BJ), OsMe⁻ at the neutral's structure is a mixture of spins (⟨S²⟩ is 2.30, against 2.00 for a pure triplet), which makes B2GP-PLYP-D3(BJ) less sure."]}, "run_times": ["search over shapes, conformers and spins, with the learned potential OrbMol-v2 (5 atoms): 17 s on 4 vCPUs (AMD EPYC).", "ωB97X-D3(BJ) relaxations of a neutral species, with its vibrations, and its single points in four functionals and with spin–orbit coupling, and its ions at that structure, its Hartree–Fock orbitals and its dipole in small fields, in PySCF, 3 runs (1 to 5 atoms): 35 to 766 s each on 4 vCPUs (AMD EPYC).", "CCSD(T) in a quadruple-zeta basis, in PySCF, 3 runs (5 atoms): 110 to 456 s each on 8 vCPUs (AMD EPYC).", "search over the ions' shapes, conformers and spins, with the learned potential OrbMol-v2, 2 runs (4 to 5 atoms): 24 to 25 s each on 4 vCPUs (AMD EPYC).", "ωB97X-D3(BJ) relaxations of a cation, with its vibrations, and its single points in four functionals and with spin–orbit coupling, in PySCF, 3 runs (1 to 5 atoms): 17 to 341 s each on 4 vCPUs (AMD EPYC).", "ωB97X-D3(BJ) relaxations of an anion, with its vibrations, and its single points in four functionals and with spin–orbit coupling, in PySCF, 3 runs (1 to 5 atoms): 29 to 776 s each on 4 vCPUs (AMD EPYC).", "CCSD(T) in a quadruple-zeta basis, in PySCF, 6 runs (1 to 4 atoms): 9 to 84 s each on 4 vCPUs (AMD EPYC)."]}